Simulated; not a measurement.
{"formula": "V2O5", "space_group": "Cc", "property": "effective masses", "method": {"name": "r²SCAN without spin–orbit coupling or phonons, as the bare bands' conductivity masses, averaged over each edge's carriers at 300 K", "program": "The DFT code and BoltzTraP2 26.3.1", "known_error": "In our tests against HSE06 with spin–orbit coupling, r²SCAN's mean masses were 8% off for the electrons of 12 semiconductors and 13% off for the holes of nine, which were mostly too light."}, "notes": ["A carrier's mass is the harmonic mean over directions.", "The distance to the next band is the least at one k-point, among the states within 0.1 eV of the edge.", "Coordinates of k are in the reciprocal axes of the conventional cell.", "The remaining notes are on the crystal's structure and ground state.", "The gap in r²SCAN is typically 20 to 30% too narrow, by our tests."], "caution": "The crystal's structure or ground state is in some doubt; see the notes after the results.", "values": {"electron_mass_mₑ": 1.5, "electron_masses_by_direction_mₑ": {"at 30° from c": 0.8, "along b": 2.1, "at 30° from the normal to the bc plane": 4.0}, "electron_density_of_states_mass_mₑ": 1.8, "effective_density_of_conduction_states_at_300_K_per_cm3": 5.8e+19, "conduction_bottom_at": "Γ", "distance_to_the_next_conduction_band_eV": 0.64, "hole_mass_mₑ": 2.6, "hole_masses_by_direction_mₑ": {"at 31° from c": 1.9, "along b": 2.8, "at 31° from the normal to the bc plane": 3.6}, "hole_density_of_states_mass_mₑ": 4.4, "effective_density_of_valence_states_at_300_K_per_cm3": 2.3e+20, "valence_top_at": "zone-boundary point k = (0.5, 0.5, −0.5)", "distance_to_the_next_valence_band_eV": 0.22}, "structure": {"cell": {"a": 7.603, "b": 7.31, "c": 7.568, "beta": 116.41}, "sites": [["V", "4a", 0, 0.1266, 0], ["V", "4a", 0.2024, 0.2708, 0.7061], ["O", "4a", 0.1191, 0.2632, 0.9038], ["O", "4a", 0.1623, -0.0197, 0.1732], ["O", "4a", 0.3306, 0.5039, 0.3222], ["O", "4a", 0.3906, 0.245, 0.6119], ["O", "4a", 0.5167, 0.1575, 0.0203]], "relaxed_in": "r²SCAN", "starting_structure": "a calculated one from the Open Quantum Materials Database"}, "ground_state": {"method": "r²SCAN", "program": "dft", "energy_above_hull_meV_per_atom": 15, "magnetic_order": "none"}, "notes_on_the_results": {"notes": ["The remaining notes are on the crystal's structure and ground state.", "The crystal lies 15 meV per atom above another structure of this formula, one from our own calculations in space group P4/n."]}, "run_times": {"this_property": ["r²SCAN single point with band energies, 5 runs (14 atoms, 63 k-points): from 9 s (bands at 88 k-points) to 29 s (bands at 320 k-points) on 16 vCPUs, summing to 88 s.", "BoltzTraP2, band interpolation and Boltzmann transport (14 atoms, 6 bands, 602 irreducible k-points): 11 s on 4 vCPUs (AMD EPYC).", "Together these used 24 vCPU-minutes."]}}